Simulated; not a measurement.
{"formula": "Nb3Te", "space_group": "Pm-3n", "property": "lattice thermal conductivity", "of": {"temperature_K": 600}, "method": {"name": "the phonons' Boltzmann equation with three-phonon, four-phonon and isotope scattering but none by electrons, and wave-like tunnelling between branches, on forces from r²SCAN", "program": "The DFT code, phono3py 4.13 and FourPhonon 1.3, with our own scripts for the force constants", "known_error": "In our test on six metals, against the lattice's part in published calculations that have the electrons' scattering, three came within 15% and three were about 2 to 4 times too high, and four carbides and nitrides that we checked for their high values were 4 to 9 times too high."}, "notes": ["The conductivity is a mean over directions, for the perfect lattice as it is at 0 K, whether or not that survives to this temperature.", "The force constants were fitted to the forces in 62 randomly displaced supercells, without the long-range forces of Born charges, which need a gap.", "In r²SCAN the crystal has no gap, or one of under 0.1 eV. Heat that electrons carry, which is most of a good metal's, is left out, and so is their scattering of phonons. In our test, InAs, InSb and black phosphorus, whose calculated gaps are under 0.1 eV, came within 13% of their measured conductivities. Cu, TiC and θ-TaN came within 15% of the lattice's part in published calculations that have that scattering, but W was 4 times as high. Al was about 2 to 3.5 times as high as published even without it. TiN, HfN, TaC and NbC, which were checked for their high values, were 4 to 9 times as high as published lattice parts.", "The strongest bonds set the cubic forces' share, which says little of a loosely held atom.", "The carriers' medians are weighted by the heat that each mode carries, and that of the free path needn't be the product of the other two. These medians follow whichever modes still carry the heat, so more scattering can raise them.", "Branches are counted from the lowest at each wavevector.", "The phonons' mesh has 1,331 wavevectors, and a listed mode's share of the heat is that of all its equivalent wavevectors together. The modes nearest Γ also stand for the longer waves that the mesh misses, so their shares, and those of the lowest frequencies, depend on the mesh. The four-phonon rates are sampled at random, so the lifetime and share of a mode that is scattered mostly that way can be far off.", "Tunnelling between branches is in the conductivity, and is left out of the shares of the heat and of the medians. Tunnelling isn't calculated again for any figure in grains, with one isotope or without four-phonon scattering.", "The grains' walls are taken to scatter every phonon.", "The heat capacity and the diffusivity too are the vibrations' alone.", "The supercells' electrons are smeared by 0.2 eV, which weakens any anomaly that comes from the Fermi surface.", "Wavevectors q are in the reciprocal axes of the conventional cell.", "The values leave out spin–orbit coupling.", "The remaining notes are on the crystal's structure and ground state.", "The measured crystal that matches it was made under high pressure, and may be only metastable at normal pressure."], "caution": "Some of these results are doubtful; see the notes after them.", "values": {"conductivity_W_per_m_K": 9.8, "isotopically_pure_conductivity_W_per_m_K": 9.9, "conductivity_in_100_nm_grains_W_per_m_K": 7.9, "lattice_thermal_diffusivity_mm2_per_s": 4.4, "isochoric_heat_capacity_MJ_per_m3_K": 2.23, "heat_carriers": {"median_free_path_nm": 15, "median_speed_km_per_s": 2.2, "median_lifetime_ps": 7.5, "percent_of_heat_capacity_that_carries_half_the_heat": 7.4}, "frequency_below_which_heat_is_carried_cm-1": {"50%": 114, "90%": 200}, "percent_of_heat_by_frequency_cm-1": {"0 to 25": 5, "25 to 50": 9, "50 to 75": 12, "75 to 100": 14, "100 to 125": 14, "125 to 150": 12, "150 to 175": 14, "175 to 200": 9, "200 to 225": 5, "over 225": 5}, "percent_of_heat_by_branch": {"1": 14, "2": 13, "3": 18, "4": 5, "5": 4, "6": 2, "7 to 24": 42}, "modes_that_carry_the_most_heat": [{"branch": 3, "at": "q = (1/11, 1/11, 0)", "equivalent_wavevectors": 12, "frequency_cm-1": 45, "speed_km_per_s": 5.4, "lifetime_ps": 20, "percent_of_heat": 2.5}, {"branch": 3, "at": "q = (2/11, 1/11, 0)", "equivalent_wavevectors": 24, "frequency_cm-1": 71, "speed_km_per_s": 5.2, "lifetime_ps": 11, "percent_of_heat": 2.1}, {"branch": 1, "at": "q = (1/11, 0, 0)", "equivalent_wavevectors": 6, "frequency_cm-1": 17, "speed_km_per_s": 2.9, "lifetime_ps": 86, "percent_of_heat": 1.8}, {"branch": 2, "at": "q = (1/11, 0, 0)", "equivalent_wavevectors": 6, "frequency_cm-1": 17, "speed_km_per_s": 2.9, "lifetime_ps": 86, "percent_of_heat": 1.8}, {"branch": 3, "at": "q = (1/11, 0, 0)", "equivalent_wavevectors": 6, "frequency_cm-1": 33, "speed_km_per_s": 5.7, "lifetime_ps": 20, "percent_of_heat": 1.7}, {"branch": 3, "at": "q = (2/11, 1/11, 1/11)", "equivalent_wavevectors": 24, "frequency_cm-1": 76, "speed_km_per_s": 5.0, "lifetime_ps": 9.2, "percent_of_heat": 1.6}, {"branch": 1, "at": "q = (1/11, 1/11, 0)", "equivalent_wavevectors": 12, "frequency_cm-1": 23, "speed_km_per_s": 2.9, "lifetime_ps": 41, "percent_of_heat": 1.5}, {"branch": 3, "at": "q = (1/11, 1/11, 1/11)", "equivalent_wavevectors": 8, "frequency_cm-1": 54, "speed_km_per_s": 5.3, "lifetime_ps": 20, "percent_of_heat": 1.4}], "heat_capacity_weighted_anharmonic_linewidth_percent_of_frequency": 0.65, "cubic_forces_at_classical_thermal_displacements_percent_of_harmonic": 17, "four_phonon_percent_of_heat_carrying_phonons_scattering": 18, "tunnelling_percent_of_conductivity": 4}, "structure": {"cell": {"a": 5.269}, "sites": [["Nb", "6c", 0.25, 0, 0.5], ["Te", "2a", 0, 0, 0]], "relaxed_in": "r²SCAN", "starting_structure": "a measured one from the Crystallography Open Database"}, "ground_state": {"method": "r²SCAN", "program": "dft", "energy_above_hull_meV_per_atom": 29, "magnetic_order": "none"}, "notes_on_the_results": {"notes": ["Its phonons live so long that scattering by electrons, which is left out, may well dominate. So the conductivity may be several times too high, and fall too fast with temperature.", "The conductivity would be 30% higher without four-phonon scattering, and 4% lower in the relaxation-time approximation.", "Our own correction for the longest sound waves, which phono3py's mesh samples poorly, gives 5% of the conductivity.", "A separate calculation of its harmonic spectrum, by frozen waves, found no imaginary mode at its own wavevectors."]}, "run_times": {"this_property": ["Drawing of randomly displaced supercells: 1 s on 4 vCPUs (AMD EPYC).", "r²SCAN single point, 66 runs: from 12 s (24 atoms, 60 k-points) to 54 s (40 atoms, 60 k-points) on 16 vCPUs (AMD EPYC), summing to 30 min.", "phono3py and FourPhonon, phonon Boltzmann transport with three-phonon scattering and randomly sampled four-phonon processes, after a fit of force constants to given forces (8 atoms, 1,331 three-phonon q-points): 70 s on 16 vCPUs (AMD EPYC).", "Together these used 8.2 vCPU-hours."]}}